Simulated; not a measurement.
{"formula": "MgFeSn2", "space_group": "Cmcm", "property": "orbital make-up of the electronic states", "method": {"name": "r²SCAN, with Löwdin's projections of the states", "program": "our DFT code", "known_error": "In our tests on 61 crystals, our DFT code and VASP agreed within 0.05 eV on a centre and 1 point on a share nine times in ten, but another choice of orbitals often changes a share by 10 to 60% of itself, and typically moves a centre by 0.1 eV, or by 0.3 for an early metal's d and 0.7 for a metal's p."}, "notes": ["Our DFT code projects the states on free atoms' orbitals, made orthogonal by Löwdin's method, and our own script averages over energy, so counts and shares are approximate.", "A shell's centre is the mean energy of the middle 80% of its filled states, over all its element's atoms, and its marks are the means around their 10% and 90% points. Its count includes its share of the bonds, so a formally empty shell has one too.", "Energies are from the Fermi level, and states are counted down to −12 eV, or −17 for Sn 5s and Sn 5p. A shell may have gaps between its marks, so its centre is a mean and needn't be a level. Weight in a distant band can pull a mark far out, and the centre too.", "Densities of states are of both spins, and are converged to about 5%, except beside narrow peaks and in dips. Those at the Fermi level are averaged over about 0.1 eV, so beside a steep edge they take in its tail.", "The rest of the states lies in shells that aren't named, such as most elements' outer s, or in no orbital, as between the atoms. Most metals' empty p shells aren't projected on, so their neighbours' counts and shares take in part of that weight.", "These states are calculated without spin–orbit coupling, which would split Sn 5p.", "The remaining notes are on the crystal's structure and ground state.", "r²SCAN puts the magnetic metals Cr, Fe and Co too low in energy beside many of their compounds, so one that has been made can seem unstable, most of all where that element is among its competing phases. r²SCAN puts grey tin, the reference for Sn, about 0.1 eV per atom too far below white tin, the metal (against the real difference in Mehl et al., arXiv:2010.07168). So a metal's formation energy can be about 0.1 eV too high for each Sn atom, as our fit to measured intermetallics also finds, with a wide scatter. That changes its energy above the hull only where elemental Sn is a competing phase.", "r²SCAN can give a metal moments that are too large, or that the real one lacks, and can choose the wrong order."], "values": {"filled_shells": {"Fe 3d": {"electrons_per_atom": 7.0, "centre_eV": -2.18, "lower_mark_eV": -3.7, "upper_mark_eV": -0.5}, "Sn 5s": {"electrons_per_atom": 1.5, "centre_eV": -7.48, "lower_mark_eV": -10.4, "upper_mark_eV": -2.5}, "Sn 5p": {"electrons_per_atom": 3.1, "centre_eV": -3.44, "lower_mark_eV": -7.7, "upper_mark_eV": -0.8}}, "states_at_the_fermi_level_per_eV_per_atom": 0.48, "mean_states_per_eV_per_atom_in_ranges_from_the_fermi_level": {"−1.5 to 0 eV": 0.67, "−0.3 to 0 eV": 0.5, "0 to 0.3 eV": 0.41, "0 to 1.5 eV": 0.52}, "shares_at_the_fermi_level_percent": {"Fe 3d": 52, "Sn 5p": 31, "Sn 5s": 3, "the rest": 14}, "states_at_the_fermi_level_per_eV_per_atom_of_its_element": {"Fe 3d": 1.01, "Sn 5s": 0.028, "Sn 5p": 0.29}}, "structure": {"cell": {"a": 3.813, "b": 10.304, "c": 8.178}, "sites": [["Mg", "4c", 0, 0.0615, 0.25], ["Fe", "4c", 0, 0.7782, 0.25], ["Sn", "8f", 0, 0.3589, 0.0433]], "relaxed_in": "r²SCAN", "starting_structure": "a calculated one from the Alexandria database"}, "ground_state": {"method": "r²SCAN", "program": "our DFT code", "energy_above_hull_meV_per_atom": 205, "magnetic_order": "antiferromagnetic"}, "notes_on_the_results": {"notes": ["Within 1.5 eV of the Fermi level the density of states, per eV and atom and averaged over about 0.1 eV, is highest (0.90) at +1.25 eV. Within 1.5 eV of the Fermi level it is lowest (0.23) at +0.50 eV."]}, "run_times": {"this_property": ["Our DFT code, r²SCAN single point with density of states (8 atoms, 500 k-points, 2,592-point k-mesh for the density of states, spin-polarised): 4.6 min on 16 vCPUs (Intel Xeon)."]}}